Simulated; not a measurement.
{"formula": "Sc12Co6Ga", "space_group": "Im-3", "property": "orbital make-up of the electronic states", "method": {"name": "r²SCAN, with Löwdin's projections of the states", "program": "our DFT code", "known_error": "In our tests on 61 crystals, our DFT code and VASP agreed within 0.05 eV on a centre and 1 point on a share nine times in ten, but another choice of orbitals often changes a share by 10 to 60% of itself, and typically moves a centre by 0.1 eV, or by 0.3 for an early metal's d and 0.7 for a metal's p."}, "notes": ["Our DFT code projects the states on free atoms' orbitals, made orthogonal by Löwdin's method, and our own script averages over energy, so counts and shares are approximate.", "A shell's centre is the mean energy of the middle 80% of its filled states, over all its element's atoms, and its marks are the means around their 10% and 90% points. Its count includes its share of the bonds, so a formally empty shell has one too.", "Energies are from the Fermi level, and states are counted down to −12 eV, or −17 for Sc 3d, Ga 4s and Ga 4p. A shell may have gaps between its marks, so its centre is a mean and needn't be a level. Weight in a distant band can pull a mark far out, and the centre too.", "Densities of states are of both spins, and are converged to about 5%, except beside narrow peaks and in dips. Those at the Fermi level are averaged over about 0.1 eV, so beside a steep edge they take in its tail.", "The rest of the states lies in shells that aren't named, such as most elements' outer s, or in no orbital, as between the atoms. Most metals' empty p shells aren't projected on, so their neighbours' counts and shares take in part of that weight.", "The d shell of Sc is wide enough to take in part of the neighbours' states, so its weight in the filled states and at the Fermi level can be too high.", "The remaining notes are on the crystal's structure and ground state.", "r²SCAN puts the magnetic metals Cr, Fe and Co too low in energy beside many of their compounds, so one that has been made can seem unstable, most of all where that element is among its competing phases.", "r²SCAN can give a metal moments that are too large, or that the real one lacks, and can choose the wrong order."], "structure": {"cell": {"a": 8.928}, "sites": [["Sc", "24g", 0, 0.1944, 0.2938], ["Co", "12e", 0.12, 0, 0.5], ["Ga", "2a", 0, 0, 0]], "relaxed_in": "r²SCAN", "starting_structure": "a calculated one from the Alexandria database"}, "values": {"filled_shells": {"Sc 3d": {"electrons_per_atom": 1.9, "centre_eV": -1.43, "lower_mark_eV": -3.1, "upper_mark_eV": -0.2}, "Co 3d": {"electrons_per_atom": 8.0, "centre_eV": -1.9, "lower_mark_eV": -3.1, "upper_mark_eV": -0.8}, "Ga 4s": {"electrons_per_atom": 1.3, "centre_eV": -6.09, "lower_mark_eV": -6.7, "upper_mark_eV": -3.5}, "Ga 4p": {"electrons_per_atom": 3.1, "centre_eV": -1.59, "lower_mark_eV": -3.4, "upper_mark_eV": -0.4}}, "states_at_the_fermi_level_per_eV_per_atom": 0.65, "mean_states_per_eV_per_atom_in_ranges_from_the_fermi_level": {"−1.5 to 0 eV": 1.22, "−0.3 to 0 eV": 0.86, "0 to 0.3 eV": 0.51, "0 to 1.5 eV": 1.04}, "shares_at_the_fermi_level_percent": {"Sc 3d": 59, "Co 3d": 24, "Ga 4p": 2, "the rest": 15}, "states_at_the_fermi_level_per_eV_per_atom_of_its_element": {"Sc 3d": 0.6, "Co 3d": 0.49, "Ga 4s": 0.004, "Ga 4p": 0.29}}, "ground_state": {"method": "r²SCAN", "program": "our DFT code", "energy_above_hull_meV_per_atom": 63, "magnetic_order": "ferrimagnetic"}, "notes_on_the_results": {"notes": ["Within 1.5 eV of the Fermi level the density of states, per eV and atom and averaged over about 0.1 eV, is highest (2.17) at −1.40 eV. It stays above half of that from −2.63 to −0.98 eV, which reaches beyond those 1.5 eV. Within 1.5 eV of the Fermi level it is lowest (0.48) at +0.20 eV."]}, "run_times": {"this_property": ["Our DFT code, r²SCAN single point with density of states (19 atoms, 6×6×6 k-mesh, 11×11×11 k-mesh for the density of states, spin-polarised): 1.7 min on 16 vCPUs (Intel Xeon)."]}}